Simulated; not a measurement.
{"formula": "Zn2TeSe", "space_group": "P-4m2", "property": "large polarons", "method": {"name": "r²SCAN+rVV10, by Fröhlich's model and Feynman's solution of it, from the band masses, the Born charges and the vibrations at Γ, with the response to a field in r²SCAN", "program": "dft", "known_error": "In our tests on six simple semiconductors and halides, the electrons' coupling lay within 20% of the value that follows from measurements in five (listed by Devreese, arXiv:cond-mat/0004497) and was half of it in CuCl (whose measured phonon we took from memory), and holes, edges of d or f bands and compounds of Pb, Bi or Po weren't tested."}, "notes": ["Spin–orbit coupling is left out. Where the edge is made of the p, d or f levels of Te or Se, it can change a mass severalfold, and the other values change with the mass.", "Masses are in electron masses, at the polar phonons' energy from each band edge, and α is the Fröhlich coupling. The model leaves out short-range forces, which can trap a carrier whatever its α.", "The remaining notes are on the crystal's structure and ground state.", "The gap in r²SCAN+rVV10 is typically 20 to 30% too narrow, by our tests.", "With spin–orbit coupling a gap in r²SCAN+rVV10 is usually too narrow, so it needn't be nearer the real one than the gap without."], "caution": "Some of these results are doubtful; see the notes after them.", "values": {"electron_frohlich_coupling": 0.308, "electron_polaron_binding_meV": 8.8, "electron_polaron_mass_m_e": 0.13, "hole_frohlich_coupling": 0.581, "hole_polaron_binding_meV": 17, "hole_polaron_mass_m_e": 0.46, "mean_longitudinal_polar_phonon_meV": 28}, "structure": {"cell": {"a": 4.152, "c": 5.847}, "sites": [["Zn", "2g", 0, 0.5, 0.2686], ["Te", "1a", 0, 0, 0], ["Se", "1c", 0.5, 0.5, 0.5]], "relaxed_in": "r²SCAN+rVV10", "starting_structure": "an ordered model of a disordered alloy, made by putting other elements into a structure from the Materials Project or the Crystallography Open Database and relaxing it with the learned potential PET-OMat"}, "ground_state": {"method": "r²SCAN+rVV10", "program": "dft", "energy_above_hull_meV_per_atom": 25, "magnetic_order": "none"}, "notes_on_the_results": {"notes": ["ε∞ is 7.18 and ε₀ is 10.0, and 1/ε∞ − 1/ε₀, as a mean over directions, is 0.0394. The longitudinal polar modes that screen most lie at about 28 meV.", "Electrons, at Γ: the conductivity mass is 0.13, and α uses ⟨√m⟩² = 0.13. Summed over the polar modes, α is 0.31, and with a mean phonon of 28 meV the length √(ħ/2mω) is 32.6 Å. The polaron is bound by 8.8 meV, and its mass is 0.13.", "Holes, at Γ: the conductivity mass is 0.41, and α uses ⟨√m⟩² = 0.45, over 2 bands. Summed over the polar modes, α is 0.58, and with a mean phonon of 28 meV the length √(ħ/2mω) is 17.3 Å. The polaron is bound by 16.6 meV, and its mass is 0.46. With the band's anisotropy, the coupling is taken to add to the polaron's mass as α = 0.65 would in a round band. By direction and band, the masses run from about 0.10 to 2.2 or more, so one mass stands for them only roughly.", "With so narrow a calculated gap, ε∞ and a light band's mass can be far off, and the polarons' values with them.", "The remaining notes are on the crystal's structure and ground state.", "Another structure of this formula, one from Alexandria in space group I-42d, lies 11 meV per atom below the crystal."]}, "run_times": {"this_property": ["r²SCAN+rVV10 finite-difference Γ-point phonons with their ground state (4 atoms, 216 k-points): 17 s on 16 vCPUs (AMD EPYC 9R45).", "r²SCAN DFPT permittivity and Born charges with their ground state (4 atoms, 216 k-points, 1,000-point k-mesh for the density and further k-points of its own for the field's response): 64 s on 4 vCPUs (AMD EPYC).", "r²SCAN+rVV10 single point with band energies (4 atoms, 96 k-points, bands at 49 k-points): 7 s on 4 vCPUs (AMD EPYC).", "Together these used 9.3 vCPU-minutes."]}}